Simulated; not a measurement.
{"formula": "Rh2Al8Ge", "space_group": "C2/m", "property": "relaxed structure and formation energy", "method": {"name": "r²SCAN", "program": "dft", "known_error": "On alloys and other crystals with few anions or none in our tests, it missed measured formation enthalpies by 0.05 eV per atom and volumes by 1.5% on average. Its competing phases and elements may have used any of our builds. Put on one zero, their energies agreed within 0.13 meV per atom in nine of ten, but about one magnetic run in fifty ended in another state."}, "notes": ["A learned potential took the relaxation's first steps, and DFT finished it. No distortion of lower symmetry was looked for, except any that an order of spins or orbitals brings, so the crystal may be unstable against one.", "The hull is built from a list of measured and predicted phases of these elements, in the same method. Most of those were relaxed by a learned potential and then loosely by DFT, which in a few left the potential's cell as it was.", "In our tests the cohesive energies of 22 transition metals missed by 0.4 eV per atom on average, and a compound carries its elements' errors in proportion.", "The states at the Fermi level are averaged over about 0.1 eV.", "A label such as Al1 counts that element's sites, in the structure's order.", "The formation energy is relative to fcc Rh, fcc Al and diamond Ge.", "Our list of phases has no other structure of this formula, so none was compared."], "values": {"formation_energy_eV_per_atom": -0.434, "energy_above_hull_meV_per_atom": 80, "cohesive_energy_eV_per_atom": 4.39, "band_gap_eV": 0.0, "states_at_fermi_level_per_eV_per_atom": 0.25, "unenhanced_sommerfeld_coefficient_mJ_per_K2_per_mol_of_atoms": 0.6, "density_g_per_cm3": 4.82, "volume_Å3_per_atom": 15.49, "magnetic_order": "none", "dimensions_of_bonding": 3, "is_polar": false, "nearest_neighbours_Å": {"Al–Al": 2.42, "Rh–Al": 2.52, "Al–Ge": 2.58}, "neighbours": {"Rh": "10 Al at 2.52 to 2.73 Å", "Al1": "2 Rh at 2.67 Å, 2 Ge at 2.78 Å and 9 Al at 2.92 to 3.22 Å", "Al2": "6 Al (2 at 2.42 to 2.43 and 4 at 2.95 to 3.04 Å), 2 Rh at 2.52 Å and 2 Ge at 2.58 and 3.07 Å", "Al3": "9 Al (2 at 2.53 to 2.60 and 7 at 2.92 to 3.25 Å), 3 Rh (1 at 2.57, 1 at 2.69 and 1 at 2.73 Å) and 1 Ge at 2.92 Å", "Ge": "12 Al at 2.58 to 3.07 Å [distorted icosahedron]"}, "lowest_mixture_of_other_formulas": [{"formula": "Rh2Al9", "space_group": "P2_1/c", "share_of_atoms": 0.75, "formation_energy_eV_per_atom": -0.517, "structure_is_from": "the Materials Project"}, {"formula": "Rh2Al5", "space_group": "P6_3/mmc", "share_of_atoms": 0.159, "formation_energy_eV_per_atom": -0.797, "structure_is_from": "the Materials Project"}, {"formula": "Ge", "share_of_atoms": 0.091}], "energy_above_that_mixture_meV_per_atom": 80}, "structure": {"cell": {"a": 6.954, "b": 14.092, "c": 4.721, "beta": 132.53}, "sites": [["Rh", "4g", 0, 0.3431, 0], ["Al", "4h", 0, 0.1041, 0.5], ["Al", "4i", 0.4455, 0, 0.6963], ["Al", "8j", 0.2468, 0.3145, 0.75], ["Ge", "2a", 0, 0, 0]], "relaxed_in": "r²SCAN", "before_relaxation": {"source": "a calculated one from the Alexandria database", "space_group": "C2/m", "cell": {"a": 6.984, "b": 14.297, "c": 4.79, "beta": 133.04}, "sites": [["Rh", "4g", 0, 0.3437, 0], ["Al", "4h", 0, 0.1032, 0.5], ["Al", "4i", 0.4551, 0, 0.706], ["Al", "8j", 0.2476, 0.3135, 0.75], ["Ge", "2a", 0, 0, 0]]}}, "notes_on_the_results": {"notes": ["No lower state came from starting with parallel or opposed spins."]}, "run_times": {"relaxation_and_ground_state": ["The learned potential PET-MAD, first guess at the structure, which DFT may not use (11 atoms): 13 s on 4 vCPUs (AMD EPYC).", "r²SCAN single point, 3 runs (11 atoms): from 8 s (192 k-points, light settings) to 11 s (216 k-points, light settings) on 4 vCPUs (AMD EPYC), summing to 30 s.", "r²SCAN single point, 8 runs: from 7 s (11 atoms, 192 k-points, spin-polarised, light settings) to 13 s (22 atoms, 108 k-points, spin-polarised, light settings) on 16 vCPUs (AMD EPYC), summing to 79 s.", "r²SCAN relaxation, 2 runs (11 atoms): 12 s (240 k-points, 6 steps) and 14 s (540 k-points, 5 steps) on 16 vCPUs (AMD EPYC).", "r²SCAN single point with band energies (11 atoms, 240 k-points, bands at 348 k-points): 12 s on 16 vCPUs (AMD EPYC).", "Together these used 34 vCPU-minutes."]}}